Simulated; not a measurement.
{"formula": "Y2Zr2N3", "space_group": "C2/m", "property": "relaxed structure and formation energy", "method": {"name": "r²SCAN", "program": "dft", "known_error": "On compounds other than oxides and halides in our tests, it missed measured formation enthalpies by 0.06 eV per atom and volumes by 1.6% on average. Its competing phases and elements may have used any of our builds. Put on one zero, their energies agreed within 0.13 meV per atom in nine of ten, but about one magnetic run in fifty ended in another state."}, "notes": ["A learned potential took the relaxation's first steps, and DFT finished it. No distortion of lower symmetry was looked for, except any that an order of spins or orbitals brings, so the crystal may be unstable against one.", "The hull is built from a list of measured and predicted phases of these elements, in the same method. Most of those were relaxed by a learned potential and then loosely by DFT, which in a few left the potential's cell as it was.", "In our tests the cohesive energies of 22 transition metals missed by 0.4 eV per atom on average, and a compound carries its elements' errors in proportion.", "The states at the Fermi level are averaged over about 0.1 eV.", "A label such as N1 counts that element's sites, in the structure's order.", "The formation energy is relative to hcp Y (ferromagnetic in r²SCAN, unlike the real metal; the moments lower that metal by about 40 meV per Y atom), ω-Zr (lower in r²SCAN than its usual form) and N₂ molecules.", "Our list of phases has no other structure of this formula, so none was compared."], "values": {"formation_energy_eV_per_atom": -1.673, "energy_above_hull_meV_per_atom": 42, "cohesive_energy_eV_per_atom": 6.53, "band_gap_eV": 0.0, "states_at_fermi_level_per_eV_per_atom": 0.33, "unenhanced_sommerfeld_coefficient_mJ_per_K2_per_mol_of_atoms": 0.79, "density_g_per_cm3": 6.16, "volume_Å3_per_atom": 15.48, "magnetic_order": "none", "dimensions_of_bonding": 3, "is_polar": false, "nearest_neighbours_Å": {"Zr–N": 2.24, "Y–N": 2.4}, "neighbours": {"Y": "5 N (1 at 2.40, 2 at 2.46 and 2 at 2.47 Å), 7 Zr at 3.27 to 3.43 Å and 5 Y (2 at 3.40, 2 at 3.46 and 1 at 3.56 Å)", "Zr": "4 N (1 at 2.24, 2 at 2.25 and 1 at 2.27 Å), 4 Zr (2 at 3.14 and 2 at 3.40 Å) and 7 Y at 3.27 to 3.43 Å", "N1": "2 Zr at 2.24 Å (180° apart) and 4 Y at 2.46 Å", "N2": "3 Zr (2 at 2.25 and 1 at 2.27 Å) and 3 Y (1 at 2.40 and 2 at 2.47 Å)"}, "lowest_mixture_of_other_formulas": [{"formula": "Y5ZrN6", "space_group": "C2/m", "share_of_atoms": 0.623, "formation_energy_eV_per_atom": -1.976, "structure_is_from": "Alexandria"}, {"formula": "Zr2N", "space_group": "P4_2/mnm", "share_of_atoms": 0.351, "formation_energy_eV_per_atom": -1.38, "structure_is_from": "the Materials Project"}, {"formula": "Y", "share_of_atoms": 0.026}], "energy_above_that_mixture_meV_per_atom": 42}, "structure": {"cell": {"a": 11.471, "b": 3.399, "c": 5.756, "beta": 105.05}, "sites": [["Y", "4i", 0.3799, 0, 0.1436], ["Zr", "4i", 0.1407, 0, 0.3518], ["N", "2a", 0, 0, 0], ["N", "4i", 0.2511, 0, 0.742]], "relaxed_in": "r²SCAN", "before_relaxation": {"source": "a calculated one from the Alexandria database", "space_group": "C2/m", "cell": {"a": 11.514, "b": 3.416, "c": 5.789, "beta": 104.9}, "sites": [["Y", "4i", 0.3799, 0, 0.1418], ["Zr", "4i", 0.1407, 0, 0.3517], ["N", "2a", 0, 0, 0], ["N", "4i", 0.2507, 0, 0.7416]]}}, "notes_on_the_results": {"notes": ["Through its 5 N, Y shares edges with 5 Y and 3 Zr, and corners with 2 Y (Y–N–Y 180°) and 7 Zr. Through its 4 N, Zr shares edges with 3 Y and 2 Zr, and corners with 7 Y and 3 Zr (Zr–N–Zr 98 to 180°).", "No lower state came from starting with parallel or opposed spins."]}, "run_times": {"relaxation_and_ground_state": ["The learned potential PET-MAD, first guess at the structure, which DFT may not use (7 atoms): 14 s on 4 vCPUs (AMD EPYC).", "r²SCAN single point, 6 runs (7 atoms): from 8 s (288 k-points, light settings) to 25 s (288 k-points, spin-polarised, light settings) on 4 vCPUs (AMD EPYC), summing to 82 s.", "r²SCAN single point, 5 runs: from 7 s to 15 s (both of those: 14 atoms, 144 k-points, spin-polarised, light settings) on 16 vCPUs, summing to 49 s.", "r²SCAN relaxation (7 atoms, 392 k-points, 6 steps): 10 s on 16 vCPUs (AMD EPYC).", "r²SCAN single point with band energies (7 atoms, 432 k-points, bands at 516 k-points): 9 s on 16 vCPUs (AMD EPYC).", "Together these used 25 vCPU-minutes."]}}